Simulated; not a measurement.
{"formula": "Zn2SiO4", "space_group": "I-42d", "property": "point defect", "of": {"defect": "Si vacancy"}, "method": {"name": "r²SCAN supercell at one k-point, searched from several starting structures in PBEsol, corrected for its size, and set against HSE06's band edges", "program": "VASP 6.6.1, with our DFT code for the band edges and the permittivity, our DFT code for the search for higher spins, and pydefect 0.10.1 for the correction", "known_error": "This sort of defect wasn't checked systematically, but donors' levels deeper than 0.1 eV were 0.4 eV from measured ones on average, and anion vacancies' 0.6 eV, and localised holes were up to 0.8 eV too deep; formation energies were 0.5 eV off for Schottky and Frenkel pairs, nearly all in halides, and a like calculation of neutral oxygen vacancies was 0.8 eV off."}, "notes": ["Charges from +4 to −4 were calculated, in a supercell of 56 atoms whose images lie 9.5 Å apart. There, at one mean-value k-point, away from Γ, VASP relaxed 62 defect structures with PBEsol, and then, with r²SCAN, the best at each charge that the defect held. A relaxation stops, often at its first step in the second functional, once it is predicted to gain under 4 meV more in the first or 8 meV in the second, and that gain is counted. One that runs out of steps may have up to 50 meV left. The size correction (after Kumagai and Oba) uses a static permittivity of 8.8 to 9.0 by axis.", "At a charge of −2 or above, the vacancy's holes can bond the anions around it in many ways. So further starting structures brought those anions together, or moved one towards the empty site. The most promising new structures, if any, were also relaxed in r²SCAN, and count where it finds them clearly lower. A still lower one isn't ruled out.", "O₂ is taken as no richer than at 1000 K and 1 bar, and all else is at 0 K.", "The remaining notes are on the crystal's structure and ground state.", "The measured crystal that matches it was made under high pressure, and may be only metastable at normal pressure.", "A real form can lie above another if it is made at high pressure or temperature. DFT can also misrank two forms, as r²SCAN puts rutile above anatase, and hcp Co above bcc.", "The gap in r²SCAN is typically 20 to 30% too narrow, by our tests."], "caution": "Some of these results are doubtful; see the notes after them.", "values": {"host_band_gap_eV": 4.74, "stable_charges": null, "transition_levels": [{"charges": "+3/+2", "above_valence_band_eV": null, "below_conduction_band_eV": null}, {"charges": "+2/+1", "above_valence_band_eV": 1.41, "below_conduction_band_eV": 3.32}, {"charges": "+1/0", "above_valence_band_eV": 2.16, "below_conduction_band_eV": 2.58}, {"charges": "0/-2", "above_valence_band_eV": null, "below_conduction_band_eV": null}, {"charges": "-2/-3", "above_valence_band_eV": null, "below_conduction_band_eV": null}, {"charges": "-3/-4", "above_valence_band_eV": 4.15, "below_conduction_band_eV": 0.58, "kind": "hole localised at the defect"}], "formation_energy_with_fermi_level_at_valence_band_top_eV": {"+3": null, "+2": 3.43, "+1": 4.84, "0": 6.99, "-1": 9.61, "-2": 12.2, "-3": null, "-4": null}, "formation_energy_with_fermi_level_in_mid_gap_eV": 6.99, "growth_for_these_energies": {"favours_the_defect": "most", "chemical_potentials_from_elements_at_0_K_eV": {"Si": -6.99}, "in_equilibrium_with": ["O₂ gas at 1000 K and 1 bar", "solid ZnO from the Materials Project"]}, "opposite_growth": {"chemical_potentials_from_elements_at_0_K_eV": {"Si": -2.4}, "in_equilibrium_with": ["elemental Zn", "solid SiO₂ from the Materials Project"], "adds_to_formation_energy_eV": 4.59}, "unpaired_electrons": {"+3": 1, "+2": 0, "+1": 1, "0": 0, "-2": 0, "-3": null, "-4": null}, "capture_of_a_carrier": {"charge_before": 1, "captures": "electron", "zero_phonon_line_eV": 2.58, "relaxation_energy_eV": 1.26, "mean_phonon_energy_meV": 49, "huang_rhys_factor": 25.5, "classical_barrier_to_nonradiative_capture_eV": 0.34, "emission_peak_if_radiative_eV": 1.32, "emission_width_at_300_K_eV": 0.68}}, "structure": {"cell": {"a": 7.013, "c": 6.441}, "sites": [["Zn", "8d", 0.3438, 0.25, 0.125], ["Si", "4a", 0, 0, 0], ["O", "16e", 0.0151, 0.693, 0.3921]], "relaxed_in": "r²SCAN", "starting_structure": "a measured one from the Crystallography Open Database"}, "ground_state": {"method": "r²SCAN", "program": "our DFT code", "energy_above_hull_meV_per_atom": 16, "magnetic_order": "none"}, "notes_on_the_results": {"notes": ["Aligned by the mean electrostatic potential, HSE06's valence-band top lies 0.94 eV below r²SCAN's, and its conduction-band bottom 0.39 eV above r²SCAN's, whose gap is 3.41 eV with the supercell's settings. Unless it is said below, a deep level stays put while those edges move, so its depth changes by that edge's shift.", "A charge between 0 and −2 may be stable too. The level (−2/−3) isn't settled, since if the localised hole comes out too deep, it comes out too near the valence band. At the level (−3/−4) the hole is localised on a single O (one with 3 Zn neighbours). Its energy is taken from the orbital that it empties, in the distorted cell with that orbital filled, since r²SCAN would spread it out, and moves with the valence-band top from r²SCAN to HSE06.", "At a charge of −4, its 4 nearest O (at first 1.64 Å away) move about 0.35 Å outwards. At a charge of −2, one Zn atom nearby moves 1.0 Å towards the site, and then has 4 O at 1.93 to 2.06 Å, while one other Zn atom moves 1.0 Å towards the site, and two O have formed a bond of 1.49 Å. At a charge of 0, one O atom nearby moves 1.5 Å, into the empty site, and then has 2 O at 1.42 to 1.50 Å. At a charge of +1, with one unpaired electron and 85% of the atoms' spin on two O, one O atom nearby moves 1.7 Å, into the empty site, and then has 2 O at 1.43 Å. At a charge of +2, one O atom nearby moves 1.5 Å, into the empty site, and then has 2 O at 1.43 to 1.47 Å, while one other O atom moves 1.5 Å towards the site, and 4 atoms have between them formed 3 O–O bonds of 1.43 to 1.47 Å. At a charge of −3 the defect has the localised hole. 79% of its orbital is on one O. The O's 3 bonds to Zn, of 1.84 to 2.01 Å, lengthen by between 0.05 and 0.54 Å. The O moves 0.24 Å relative to those neighbours.", "Where a closed shell's last filled and first empty orbitals lay close in energy and were at least partly localised, our DFT code relaxed it in r²SCAN both without spin and as a triplet. For the charge of +4, where they lay 0.15 eV apart, the triplet was then relaxed in VASP too, and there it lies 0.62 eV lower than the closed shell, and so takes its place. No state with opposed spins and no net moment was sought.", "At a charge of +1 the defect can capture an electron from the conduction-band bottom, which frees 2.58 eV. The atoms then move, by 4.4 amu^½ Å in mass-weighted distance, and give 1.26 eV to phonons, so the emission peaks at 1.32 eV. Of that relaxation, 0.44 eV is the correction for the cell's size, mostly for the ions' polarisation beyond it. The motion and its forces are only those within the cell. By the forces that set off that motion, the phonons' mean energy is 49 meV, and so the Huang–Rhys factor is 26. That makes the band 0.59 eV wide at half its height in the cold, and 0.68 eV at 300 K. The two states' parabolas cross 0.34 eV up, which is the classical barrier to capture without light. Any error in HSE06's gap passes into these energies. Stiff modes rule the phonons' mean energy, so the Huang–Rhys factor is a lower bound. In our tests in GaN, this method's emission peaks were 0.15 to 0.9 eV too low.", "This method gives each carrier all of its band edge's move from r²SCAN to HSE06, or none of it, though a carrier may really take a part. Carriers that several atoms near the defect share are given none, which may leave the calculated state too low at a charge of +4, +3, +1 and −1. So the energy at a charge of +4 or +3 turns on that, and isn't settled. That leaves the list of stable charges and the level (+3/+2) unsettled.", "With the Fermi level at the conduction-band bottom, Zn on Si's site and a distant vacancy of Zn together seem to cost less, so there this vacancy may turn into such a pair. By this method a hole also traps itself in the perfect crystal, by 0.47 eV, so no more than the rest of its depth binds it to the defect.", "These numbers aren't settled, and are only for information. With the Fermi level at the valence-band top, the formation energy came out at 3.07 eV at a charge of +4 and 2.94 eV at +3.", "The size correction reaches 5.2 eV, so the energy at a charge of −2 and −4 is less sure. By this method, the last hole at a charge of +3 is bound hardly more deeply, if at all, than one that traps itself in the perfect crystal, which gains 0.47 eV with its self-interaction avoided. So it may belong or pass to the host, and that charge may not be stable. The charge −3 is stable by only 0.26 eV, which is within this method's error, so it may not be stable at all. Its structure at a charge of +3 isn't described here, and may differ by bonds that are broken or made. Only the nearest neighbours are listed, so longer bonds may be left out. HSE06 often makes so wide a gap too narrow, by a few tenths of an eV or, in the widest, by over 2 eV, so levels may lie further from one edge or both than is given, and one just inside the true gap may be missed. The edges' error also passes into the formation energies of charged states, and of those with a shallow or localised carrier.", "Separate calculations, on this crystal or similar ones, suggest that, at a charge of −3 or −4, the vacancy may have a lower structure than this search found, in which an atom of another element has left its own site for the empty one. So the values that this is estimated to change most aren't given, and others may be off by some tenths of an eV. The other values and notes are for the structures that were found, which may persist behind a barrier that wasn't calculated.", "At one or more charges, the potentials at the distant atoms, on which the correction for the supercell's size is aligned, disagree among themselves. So that correction is unusually uncertain there, and the values that it's likeliest to spoil aren't given.", "At some charges this defect may be lower with a carrier that traps itself beside it, since such a trap wasn't sought at every charge. So the values that this is likeliest to change aren't given, and the others are for the structures that were found.", "The remaining notes are on the crystal's structure and ground state.", "The crystal lies 16 meV per atom above another structure of this formula, a measured one (COD 9007627) in space group R-3."]}, "run_times": {"this_property": ["Our DFT code, r²SCAN single point (14 atoms, 4×4×4 k-mesh): 8 s on 4 vCPUs (AMD EPYC).", "Our DFT code, HSE06 single point with band energies (14 atoms, 32 k-points, bands at 1 k-point): 18 s on 16 vCPUs (AMD EPYC).", "Our DFT code, r²SCAN single point with band energies (14 atoms, 5×5×5 k-mesh, bands at 4 k-points): 11 s on 4 vCPUs (AMD EPYC).", "Our DFT code, r²SCAN DFPT Γ-point phonons, permittivity and Born charges with their ground state (14 atoms, 4×4×4 k-mesh, further k-points of its own for the field's response): 22 s on 16 vCPUs (AMD EPYC).", "pydefect, finite-size charge corrections, 70 runs: 2 to 4 s each on 4 vCPUs, summing to 2.6 min.", "Our DFT code, r²SCAN relaxation of a supercell's atoms, to compare its spins, 2 runs (55 atoms, 1 k-point): 92 s (5 steps) and 22 min (spin-polarised, 24 steps) on 4 vCPUs (Intel Xeon).", "Its runs, timed or not, include those on the perfect crystal, and any on an element, but not those behind its hull of competing phases."]}}